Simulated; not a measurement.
{"formula": "KSr2NpO5", "space_group": "Immm", "property": "magnetic ground state among collinear orders", "method": {"name": "r²SCAN+U (U = 1 eV on Np)", "program": "dft", "known_error": "Our tests don't give its error for the magnetic order of a compound of Np or Pu, and it can choose the wrong order, or give one to a crystal that really has none."}, "notes": ["The moments are spins alone, and a site's is that within a sphere whose radius is about 0.4 of its atom's shortest bond.", "A label such as O2 counts that element's sites, in the structure's order.", "The values with spin–orbit coupling rest on a further run, with no atom moved and the spins started along c. All the others leave it out. A small change in an actinide's spin doesn't show that the coupling matters little.", "The moments on neptunium are the spins alone, without the orbital moment, which opposes the spin and is usually as large or larger. The real moments on neptunium, and their order, may be quite different, or they may vanish.", "With spin–orbit coupling a gap in r²SCAN+U is usually too narrow, so it needn't be nearer the real one than the gap without."], "caution": "Some of these results are doubtful; see the notes after them.", "values": {"magnetic_order": "antiferromagnetic", "kind_of_order_is_decided_in_this_method": true, "net_moment_μB_per_formula_unit": 0.0, "site_moments_μB": {"Np": [1.83, -1.83], "O2": [0.06, -0.06]}, "with_spin_orbit": {"sizes_of_spin_moments_μB": {"Np": 1.71}}, "without_it_on_the_same_k_points": {"sizes_of_spin_moments_μB": {"Np": 1.83}}, "list_of_orders": [{"order": "the ground state's order (spins opposed in all of the Np–Np pairs at 4.35 Å, none at 6.25 Å and half at 7.01 Å)", "energy_meV_per_magnetic_atom": -5.3}, {"order": "spins opposed in all of the Np–Np pairs at 4.35 Å, all at 6.25 Å and half at 7.01 Å", "energy_meV_per_magnetic_atom": -5.2}, {"order": "spins opposed in none of the Np–Np pairs at 4.35 Å, none at 6.25 Å and all at 7.01 Å", "energy_meV_per_magnetic_atom": -0.4}, {"order": "spins opposed in none of the Np–Np pairs at 4.35 Å, all at 6.25 Å and half at 7.01 Å", "energy_meV_per_magnetic_atom": -0.1}, {"order": "parallel spins", "energy_meV_per_magnetic_atom": 0}]}, "structure": {"cell": {"a": 4.349, "b": 6.252, "c": 11.767}, "sites": [["K", "2a", 0, 0, 0], ["Sr", "4j", 0.5, 0, 0.2789], ["Np", "2c", 0.5, 0.5, 0], ["O", "2d", 0.5, 0, 0.5], ["O", "8l", 0, 0.2226, 0.3637]], "relaxed_in": "r²SCAN+U (U = 1 eV on Np)", "starting_structure": "a calculated one from the Alexandria database"}, "ground_state": {"method": "r²SCAN+U", "program": "dft", "energy_above_hull_meV_per_atom": 55}, "notes_on_the_results": {"notes": ["By their coarse meshes of k-points, the list's energies can be several meV off.", "Spins are opposed in all of the Np–Np pairs at 4.35 Å and in none at 6.25 Å. The spins form alternating (101) layers, 4.1 Å apart. The pairs that O bridges at over 140° are Np–O–Np at 4.35 Å (180°), all opposed.", "This is the lowest state found from six collinear starts. The list's distances and energies, per Np, are from rougher runs with fewer k-points, on the structure relaxed from parallel spins. With the full k-points, and relaxed only where that promised a gain, this state lies 5.3 meV per Np below parallel spins. Relaxing this order promised next to no gain, so its structure is the one to which the parallel start relaxed. The list leaves out the state without moments, which lies at +641.", "The electrons with a U may settle in several states, and this is the lowest that a search found in this cell. A run that starts from free atoms' orbitals, with high parallel spins, ends instead in a metal. That lies 43 meV per atom above the lowest state that a search of the orbitals finds, with both on a starting guess that a learned potential had relaxed and DFT hadn't."]}}